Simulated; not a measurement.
{"formula": "Mg2Co3Ge", "space_group": "P6_3/mmc", "property": "magnetocrystalline anisotropy and orbital moments", "method": {"name": "r²SCAN with spin–orbit coupling, in the projected form, by second variation, summed by tetrahedra, without the spins' canting", "program": "dft", "known_error": "On 20 ferromagnetic metals in our tests, given their measured structures and orders, it had the measured easy direction for 16 and the anisotropy constant within a factor of two for 10, but another order can reverse its sign. r²SCAN has no unique form for spins that can tilt. On 60 random magnets with small cells, in the DFT code but with smearing, older PAW data and coarser k-meshes, the spin–orbit part in its multicollinear form, which we trust less, differed from the projected form's by a median of 21%, and had the other sign for 6."}, "notes": ["The anisotropy is for 0 K, and includes the dipolar energy. We haven't tested the orbital moments against measurements.", "The remaining notes are on the crystal's structure and ground state.", "r²SCAN puts the magnetic metals Cr, Fe and Co too low in energy beside many of their compounds, so one that has been made can seem unstable, most of all where that element is among its competing phases.", "r²SCAN can give a metal moments that are too large, or that the real one lacks, and can choose the wrong order."], "values": {"anisotropy_constant_MJ_per_m3": 1.59, "anisotropy_energy_meV_per_magnetic_atom": 0.27, "easy_axis": "c", "direction_is_clear_of_the_k_point_error": true, "orbital_moments_μB": {"spins along c": {"Co": 0.094}, "spins along a": {"Co": 0.069}}}, "structure": {"cell": {"a": 4.912, "c": 7.908}, "sites": [["Mg", "4f", "1/3", "2/3", 0.0659], ["Co", "6h", 0.8268, 0.6536, 0.25], ["Ge", "2a", 0, 0, 0]], "relaxed_in": "r²SCAN", "starting_structure": "a calculated one from the Alexandria database"}, "ground_state": {"method": "r²SCAN", "program": "dft", "energy_above_hull_meV_per_atom": 40, "magnetic_order": "antiferromagnetic"}, "notes_on_the_results": {"notes": ["In the calculated order, spins are parallel out to 2.55 Å, and opposed in all of the Co–Co pairs at 4.22 Å and in none at 4.26 Å. The real crystal's pattern can be another.", "Spin–orbit coupling is added to the collinear state by second variation. In r²SCAN the spin moments within atomic spheres are Mg ±0.03; Co 1.77 and −1.64 μB.", "The easy axis is c. Spins at right angles to it, along a, cost 0.273 meV per magnetic atom more, so K = 1.59 MJ/m³, to within about 0.06 from the k-points and how they are summed.", "In meV per magnetic atom, the energy along a less that along c is made of +0.346 from spin–orbit coupling in second variation with smearing, −0.020 from removing the smearing and −0.052 from the dipolar fields between the atoms (without a sample's shape). Half the change in each element's spin–orbit energy is Mg −0.001, Co +0.378, Ge −0.034. That splits what two elements cause together equally between them, and would add up to the first part if second order were exact.", "Orbital moments are means over a site's atoms, projected on orthogonalised (Löwdin) atomic orbitals, in second variation, and positive where parallel to the atom's spin.", "The dipolar part is summed over the spin density of the run without spin–orbit coupling. It leaves out each atom's field on itself, taking an atom to be all the points that lie nearest to it.", "In its projected form, r²SCAN sees the spin density only along the direction that is being tested, so a tilt of the spins away from that direction has no exchange field. Symmetry lets the spins cant when they lie along some of these directions. The projected form leaves out the energy of that canting, which can exceed the whole anisotropy, and reverse its sign.", "The finest k-mesh has 2,560 points. The directions' energies are summed on it by tetrahedra, which have no smearing but converge more slowly with the k-mesh. The density, the spin and orbital moments and the elements' shares have a Gaussian smearing of 0.1 eV. The PAW data and the cutoff, of 561 eV, are the defaults of the DFT code."]}, "run_times": {"this_property": ["r²SCAN single point (12 atoms, 320 k-points, spin-polarised): 61 s on 4 vCPUs (Intel Xeon).", "NumPy and SciPy, dipolar sum over the spin density: 7 s on 4 vCPUs (Intel Xeon).", "r²SCAN single point with force-theorem magnetic anisotropy, continued from the converged state (12 atoms, 320 k-points, 2,560-point k-mesh for the non-self-consistent bands, spin-polarised): 6.0 min on 4 vCPUs (Intel Xeon).", "Together these used 29 vCPU-minutes."]}}